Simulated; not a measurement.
{"formula": "C16H24N2NiO10S2", "space_group": "P-1", "property": "Bader charges", "method": {"name": "r²SCAN+rVV10, with Bader's analysis of the density", "program": "our DFT code", "known_error": "In our tests on over 100 crystals, our DFT code's and VASP's mean charges of an element differed by 0.01 e in the median, and by about 0.3 e at most, in perchlorates, where our DFT code's match a calculation with all the electrons."}, "notes": ["Sites are numbered by element in the order of the structure's list, and are given only where an element's atoms differ by 0.05 e or more.", "A Bader charge is not an oxidation state: in a salt it's usually smaller, and in an alloy it also counts how the atoms share the space.", "Our own script averages the atoms' charges, and gives any maximum of the density on a bond between two like atoms of a non-metal or metalloid to those atoms.", "The remaining notes are on the crystal's structure and ground state.", "Without a U, the gap in r²SCAN+rVV10 of a compound with moments on an open d shell can be several times too narrow.", "r²SCAN+rVV10 can choose the wrong magnetic order, or give one to a crystal that really has none."], "caution": "The crystal's structure or ground state is in some doubt; see the notes after the results.", "structure": {"cell": {"a": 4.741, "b": 8.497, "c": 13.005, "alpha": 86.84, "beta": 78.58, "gamma": 86.1}, "sites": [["N", "2i", 0.2704, 0.7272, 0.7078], ["H", "2i", 0.0749, 0.5708, 0.3296], ["H", "2i", 0.1121, 0.1405, 0.1607], ["H", "2i", 0.1566, 0.7695, 0.0962], ["H", "2i", 0.2075, 0.4148, 0.4834], ["H", "2i", 0.2066, 0.6703, 0.8666], ["H", "2i", 0.2173, 0.1666, 0.5826], ["H", "2i", 0.3026, 0.839, 0.2885], ["H", "2i", 0.3909, 0.0404, 0.1121], ["H", "2i", 0.3699, 0.5264, 0.1518], ["H", "2i", 0.3878, 0.3339, 0.6134], ["H", "2i", 0.4374, 0.7978, 0.0057], ["H", "2i", 0.4546, 1.0071, 0.3201], ["Ni", "1a", 0, 0, 0], ["C", "2i", 0.2576, 0.4856, 0.3201], ["C", "2i", 0.2653, 0.1361, 0.7906], ["C", "2i", 0.3329, 0.4, 0.4053], ["C", "2i", 0.3424, 0.6439, 0.7917], ["C", "2i", 0.4159, 0.2082, 0.5991], ["C", "2i", 0.4227, 0.4627, 0.2205], ["C", "2i", 0.4287, 0.7072, 0.6086], ["C", "2i", 0.4998, 0.1187, 0.6937], ["O", "2i", 0.0499, 0.8296, 0.7184], ["O", "2i", 0.049, 0.2273, 0.7878], ["O", "2i", 0.2304, 0.1086, 0.0917], ["O", "2i", 0.2305, 0.7862, 0.0191], ["O", "2i", 0.3077, 0.0549, 0.8726], ["S", "2i", 0.2972, 0.8262, 0.5136]], "relaxed_in": "r²SCAN+rVV10", "starting_structure": "a measured one from the Crystallography Open Database"}, "values": {"mean_charges_e": {"N": -0.7, "H": 0.27, "Ni": 1.36, "C": 0.29, "O": -1.14, "S": 0.22}, "charges_of_unlike_sites_e": {"H1": 0.1, "H2": 0.64, "H3": 0.64, "H4": 0.07, "H5": 0.16, "H6": 0.07, "H7": 0.09, "H8": 0.64, "H9": 0.09, "H10": 0.04, "H11": 0.62, "H12": 0.06, "C1": 0.0, "C2": 1.71, "C3": 0.02, "C4": 0.41, "C5": -0.09, "C6": 0.02, "C7": 0.24, "C8": -0.01, "O1": -0.64, "O2": -1.27, "O3": -1.27, "O4": -1.24, "O5": -1.28}, "mean_basin_volumes_Å3": {"N": 9.4, "H": 4.4, "Ni": 8.9, "C": 9.3, "O": 15.8, "S": 23.9}}, "ground_state": {"method": "r²SCAN+rVV10", "program": "our DFT code", "energy_above_hull_meV_per_atom": 222, "magnetic_order": "ferromagnetic", "kind_of_order_is_decided_in_this_method": false}, "notes_on_the_results": {"notes": ["The basins leave out 5% of the cell, where the density is under 0.001 electrons per bohr³.", "The remaining notes are on the crystal's structure and ground state.", "The magnetic order is undecided, since the lowest states are too close to rank with confidence."]}, "run_times": {"this_property": ["Our DFT code, r²SCAN+rVV10 single point with Bader charges (55 atoms, 96 k-points, spin-polarised): 98 s on 16 vCPUs (AMD EPYC)."]}}